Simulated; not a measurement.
{"formula": "BaNiCuSb2", "space_group": "I-4m2", "property": "Mössbauer parameters", "of": {"nucleus": "121Sb"}, "method": {"name": "r²SCAN", "program": "dft", "known_error": "In our tests its isomer shifts missed 16 measured ones by 0.5 mm/s on average, and its quadrupole couplings missed 83 measured ones of various elements, three of them Sb's, by 10% in the median."}, "notes": ["The parameters are for atoms at rest. Velocities are for the γ ray of 37.13 keV. The coupling is eQVzz, for the ground level's tabulated quadrupole moment Q of −543 mb (Stone, IAEA, INDC(NDS)-0833, 2021).", "The isomer shift is against InSb, from the density at the nucleus by a straight line that is fitted to the measured shifts of 16 sites. In our tests that line put InSb itself at +0.47 mm/s, and not at zero. How well it ranks similar crystals hasn't been tested.", "Spin–orbit coupling is left out, which can move the gradients at and beside Sb. In our tests it moved some heavy elements' by next to nothing, and Bi's in Bi₂Se₃ by over half."], "structure": {"cell": {"a": 4.562, "c": 11.212}, "sites": [["Ba", "2a", 0, 0, 0], ["Ni", "2c", 0, 0.5, 0.25], ["Cu", "2d", 0, 0.5, 0.75], ["Sb", "4e", 0, 0, 0.3586]], "relaxed_in": "r²SCAN", "starting_structure": "a calculated one from the Alexandria database"}, "values": {"sites": {"Sb": {"isomer_shift_mm_per_s": 0.69, "quadrupole_coupling_mm_per_s": -10.1, "Vzz_1e21_V_per_m2": 23.0, "asymmetry": 0.1, "Vzz_axis": "along c"}}}, "ground_state": {"method": "r²SCAN", "program": "dft", "energy_above_hull_meV_per_atom": 68, "magnetic_order": "none"}, "notes_on_the_results": {"notes": ["By Löwdin's projections, Sb's valence shell holds 1.61 s and 3.73 p electrons, of which the p orbital along the axis of Vzz holds 1.09 electrons, and the two across it 1.32 each on average. These counts move charge from anions to cations, so they compare only between sites with like neighbours, and to about 0.03 electron. In our tests such counts followed large changes of a gradient, but not always those of about 10%. In a few test crystals an s electron was worth about −19 mm/s of shift, and a p electron +1."]}, "run_times": {"this_property": ["r²SCAN single point with electric field gradients (5 atoms, 3,888 k-points): 21 s on 16 vCPUs (AMD EPYC).", "r²SCAN single point with electric field gradients (5 atoms, 1,600 k-points): 26 s on 4 vCPUs (AMD EPYC).", "r²SCAN single point (5 atoms, 864 k-points): 21 s on 4 vCPUs (AMD EPYC).", "Together these used 8.7 vCPU-minutes."]}}